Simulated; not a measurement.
{"formula": "C14H11N3S", "space_group": "C2", "property": "band gap", "method": {"name": "HSE06, without phonons or spin–orbit coupling, but for the values that name the coupling", "program": "dft", "known_error": ""}, "notes": ["HSE06's band edges were sought on its k-mesh, at points where the ground state's bands lie at or near their edges, and where its own levels pointed to a narrower gap. So a place that symmetry doesn't fix is usually taken from those bands, and is only rough.", "Coordinates of k are in the reciprocal axes of the conventional cell."], "structure": {"cell": {"a": 20.211, "b": 5.584, "c": 11.859, "beta": 120.9}, "sites": [["C", "4c", 0.0139, 0, 0.2431], ["C", "4c", 0.0869, 0.3212, 0.8168], ["C", "4c", 0.0873, 0.386, 0.7033], ["C", "4c", 0.1076, 0.5402, 0.3095], ["C", "4c", 0.1173, 0.3321, 0.0277], ["C", "4c", 0.1161, 0.7498, 0.2542], ["C", "4c", 0.1324, 0.446, 0.936], ["C", "4c", 0.1331, 0.5787, 0.713], ["C", "4c", 0.1688, 0.3815, 0.3724], ["C", "4c", 0.1784, 0.704, 0.8309], ["C", "4c", 0.1787, 0.639, 0.9437], ["C", "4c", 0.1855, 0.7967, 0.2596], ["C", "4c", 0.2388, 0.4297, 0.3807], ["C", "4c", 0.2465, 0.6363, 0.323], ["H", "4c", 0.0465, 0.9914, 0.106], ["H", "4c", 0.0533, 0.291, 0.6119], ["H", "4c", 0.0536, 0.5042, 0.3045], ["H", "4c", 0.1329, 0.6348, 0.6253], ["H", "4c", 0.1416, 0.3703, 0.1308], ["H", "4c", 0.1615, 0.2196, 0.4151], ["H", "4c", 0.192, 0.9596, 0.2165], ["H", "4c", 0.2128, 0.8544, 0.8328], ["H", "4c", 0.2132, 0.7356, 0.0351], ["H", "4c", 0.1991, 0.1762, 0.6704], ["H", "4c", 0.2129, 0.8085, 0.5665], ["N", "4c", 0.0471, 0.1479, 0.8433], ["N", "4c", 0.0545, 0.9137, 0.1903], ["N", "4c", 0.0672, 0.1583, 0.9731], ["S", "4c", 0.0331, 0.951, 0.3948]], "relaxed_in": "r²SCAN+rVV10", "starting_structure": "a measured one from the Crystallography Open Database"}, "values": {"band_gap_eV": 3.34, "gap_type": "indirect", "valence_top_at": "near k = (0, 0.4, 0)", "conduction_bottom_at": "zone-boundary point k = (1, 0, 0)", "least_direct_gap_eV": 3.42, "least_direct_gap_at": "zone-boundary point k = (1, 0, 0)", "band_gap_with_spin_orbit_eV": 3.34}, "ground_state": {"method": "r²SCAN+rVV10", "program": "dft", "energy_above_hull_meV_per_atom": 230, "band_gap_eV": 2.51, "magnetic_order": "none"}, "notes_on_the_results": {"notes": ["Spin–orbit coupling doesn't change the gap in r²SCAN on this structure, and so is taken not to change HSE06's."]}, "run_times": {"this_property": ["HSE06 single point with band energies (58 atoms, 24 k-points, bands at 4 k-points): 37 s on 32 vCPUs (AMD EPYC).", "r²SCAN single point, 2 runs (58 atoms): 8 s (24 k-points) and 35 s (80 k-points) on 16 vCPUs (Intel Xeon).", "r²SCAN single point with band energies, 2 runs (58 atoms, 24 k-points): 18 s (bands at 35 k-points) and 30 s (bands at 15 k-points) on 16 vCPUs (Intel Xeon).", "r²SCAN+SOC single point with band energies (58 atoms, 24 k-points, with a search for the band edges over many further k-points): 2.2 min on 16 vCPUs (Intel Xeon).", "Together these used 80 vCPU-minutes.", "Of these, the runs added for a study of the band edges with spin–orbit coupling (methods run: r²SCAN, r²SCAN+SOC) used 60 vCPU-minutes.", "A calculation may also rest on runs that weren't added for it."]}}